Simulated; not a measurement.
{"formula": "Fe10O9F11", "space_group": "P1", "property": "a calculation that gave no result", "of": {"calculation": "the spins' linear response", "settings": {"transition": "Curie", "functional": "r2SCAN"}}, "method": {"name": "the spins' linear response, for the crystal as relaxed in r²SCAN+U (U = 2.5 eV on Fe)", "program": "dft"}, "notes": ["The remaining notes are on the crystal's structure and ground state.", "In our tests on five chlorides and bromides, the gap in r²SCAN with a U was up to 1.5 eV too narrow. We have tested no fluoride, whose gap may be several eV too narrow.", "r²SCAN+U can choose the wrong magnetic order, or give one to a crystal that really has none."], "structure": {"cell": {"a": 4.664, "b": 4.687, "c": 15.292, "alpha": 90.35, "beta": 90.36, "gamma": 91.61}, "sites": [["Fe", "1a", 0, 0, 0], ["Fe", "1a", -0.0001, 0.0018, 0.8035], ["Fe", "1a", 0.4117, 0.5091, 0.1038], ["Fe", "1a", 0.4124, 0.502, 0.9019], ["Fe", "1a", 0.416, 0.5151, 0.7006], ["Fe", "1a", 0.4393, 0.4749, 0.31], ["Fe", "1a", 0.4655, 0.5005, 0.4948], ["Fe", "1a", 0.9204, 0.9457, 0.6096], ["Fe", "1a", 0.9484, -0.0084, 0.4024], ["Fe", "1a", 0.9899, 0.0144, 0.195], ["O", "1a", 0.1392, 0.7971, 0.7039], ["O", "1a", 0.1532, 0.81, 0.1002], ["O", "1a", 0.1547, 0.8054, 0.9017], ["O", "1a", 0.251, 0.2904, 0.4048], ["O", "1a", 0.262, 0.3104, 0.0022], ["O", "1a", 0.2621, 0.3105, 0.2024], ["O", "1a", 0.2629, 0.3083, 0.8008], ["O", "1a", 0.6304, 0.6693, 0.6036], ["O", "1a", 0.6519, 0.6863, 0.4], ["F", "1a", 0.1444, 0.7817, 0.5118], ["F", "1a", 0.1604, 0.7973, 0.293], ["F", "1a", 0.2274, 0.2798, 0.6036], ["F", "1a", 0.656, 0.7068, 0.0013], ["F", "1a", 0.6523, 0.7051, 0.803], ["F", "1a", 0.6627, 0.7065, 0.1989], ["F", "1a", 0.7399, 0.179, 0.5137], ["F", "1a", 0.7439, 0.1874, 0.705], ["F", "1a", 0.7581, 0.2051, 0.0992], ["F", "1a", 0.7545, 0.1939, 0.291], ["F", "1a", 0.76, 0.2017, 0.9016]], "relaxed_in": "r²SCAN+U (U = 2.5 eV on Fe)", "starting_structure": "a calculated one from the Materials Project"}, "ground_state": {"method": "r²SCAN+U", "program": "dft", "energy_above_hull_meV_per_atom": 23, "magnetic_order": "ferrimagnetic"}, "notes_on_the_results": {"notes": ["The calculation in r²SCAN gave no ordering temperature. The response leaves out the U with which the crystal was relaxed. In this calculation its electrons settled in a metallic state, which is probably not their lowest, so there are no values."]}, "run_times": {"this_calculation": ["r²SCAN single point (30 atoms, 48 k-points, spin-polarised, light settings): 31 s on 16 vCPUs (AMD EPYC)."]}}